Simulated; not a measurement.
{"formula": "K3NpSe4", "space_group": "P2/c", "property": "altermagnetism and spin splitting", "method": {"name": "r²SCAN+rVV10", "program": "dft", "known_error": "Its classing of a given order agreed with a second analysis for all 137 antiferromagnets in our tests, so it is as sure as the calculated order and structure."}, "notes": ["The values leave out spin–orbit coupling.", "The remaining notes are on the crystal's structure and ground state.", "A partly filled 5f shell has several states in r²SCAN, and a calculation can end in one that is up to 0.1 eV per atom above the lowest, with another gap and another ranking of the magnetic orders.", "The moments on neptunium are the spins alone, without the orbital moment, which opposes the spin and is usually as large or larger. The real moments on neptunium, and their order, may be quite different, or they may vanish.", "r²SCAN puts the filled 5f levels of neptunium too high and the empty ones too low, so the real gap may be much wider than r²SCAN's.", "r²SCAN+rVV10 can choose the wrong magnetic order, or give one to a crystal that really has none."], "values": {"is_altermagnet": false, "largest_spin_moment_within_a_sphere_μB": 2.66}, "structure": {"cell": {"a": 7.999, "b": 9.023, "c": 7.398, "beta": 109.75}, "sites": [["K", "2e", 0, 0.1157, 0.25], ["K", "2e", 0, 0.6125, 0.25], ["K", "2f", 0.5, 0.3851, 0.25], ["Np", "2f", 0.5, 0.8783, 0.25], ["Se", "4g", 0.2769, 0.3302, 0.5392], ["Se", "4g", 0.3033, 0.103, 0.9993]], "relaxed_in": "r²SCAN+rVV10", "starting_structure": "a calculated one from the Alexandria database"}, "ground_state": {"method": "r²SCAN+rVV10", "program": "dft", "energy_above_hull_meV_per_atom": 55, "magnetic_order": "antiferromagnetic"}, "notes_on_the_results": {"notes": ["In the calculated order, spins are parallel out to 7.40 Å, and opposed in all of the Np–Np pairs at 7.76 Å and in all at 7.91 Å. The real crystal's pattern can be another.", "It isn't an altermagnet, since a translation takes one spin's atoms to the other's, which makes the two spins' bands the same at every k-point. None of the orders that were searched is one."]}}